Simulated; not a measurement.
{"formula": "La5PdTe2", "space_group": "Pbam", "property": "relaxed structure and formation energy", "method": {"name": "r²SCAN+rVV10", "program": "dft", "known_error": "On compounds with a large volume per atom in our tests, it missed measured formation enthalpies by 0.06 eV per atom and volumes by 1.7% on average. Its competing phases and elements may have used any of our builds. Put on one zero, their energies agreed within 0.13 meV per atom in nine of ten, but about one magnetic run in fifty ended in another state."}, "notes": ["A learned potential took the relaxation's first steps, and DFT finished it. No distortion of lower symmetry was looked for, except any that an order of spins or orbitals brings, so the crystal may be unstable against one.", "The values with spin–orbit coupling rest on a further run, with no atom moved and the spins started along c. All the others leave it out.", "The hull is built from a list of measured and predicted phases of these elements, in the same method. Most of those were relaxed by a learned potential and then loosely by DFT, which in a few left the potential's cell as it was.", "In our tests the cohesive energies of 22 transition metals missed by 0.4 eV per atom on average, and a compound carries its elements' errors in proportion.", "The states at the Fermi level are averaged over about 0.1 eV.", "A label such as La1 counts that element's sites, in the structure's order.", "Our list of phases has no other structure of this formula, so none was compared."], "caution": "Some of these results are doubtful; see the notes after them.", "values": {"formation_energy_eV_per_atom": -1.082, "energy_above_hull_meV_per_atom": 56, "cohesive_energy_eV_per_atom": 4.91, "band_gap_eV": 0.0, "states_at_fermi_level_per_eV_per_atom": 1.2, "unenhanced_sommerfeld_coefficient_mJ_per_K2_per_mol_of_atoms": 2.83, "density_g_per_cm3": 7.05, "volume_Å3_per_atom": 31.12, "magnetic_order": "antiferromagnetic", "kind_of_order_is_decided_in_this_method": false, "net_moment_μB_per_formula_unit": 0.0, "formation_energy_with_spin_orbit_eV_per_atom": -1.078, "band_gap_with_spin_orbit_eV": 0.0, "states_at_fermi_level_with_spin_orbit_per_eV_per_atom": 1.2, "dimensions_of_bonding": 3, "is_polar": false, "nearest_neighbours_Å": {"La–Pd": 2.87, "La–Te": 3.32}, "neighbours": {"La1": "4 Te at 3.32 Å and 8 La (4 at 3.48, 2 at 3.96 and 2 at 4.04 Å)", "La2": "1 Pd at 2.87 Å, 4 Te (2 at 3.32 and 2 at 3.33 Å) and 6 La at 3.96 to 4.08 Å", "La3": "2 Pd at 2.99 Å (102° apart), 7 La at 3.48 to 4.08 Å and 3 Te (1 at 3.49, 1 at 3.51 and 1 at 3.54 Å)", "Pd": "6 La (2 at 2.87 and 4 at 2.99 Å) [octahedron, angles 78 to 102°]", "Te": "9 La at 3.32 to 3.54 Å"}, "lowest_mixture_of_other_formulas": [{"formula": "La7Pd3", "space_group": "P6_3mc", "share_of_atoms": 0.417, "formation_energy_eV_per_atom": -0.515, "structure_is_from": "the Materials Project"}, {"formula": "LaTe", "space_group": "Fm-3m", "share_of_atoms": 0.333, "formation_energy_eV_per_atom": -1.842, "structure_is_from": "the Materials Project"}, {"formula": "La2Te", "space_group": "I4/mmm", "share_of_atoms": 0.25, "formation_energy_eV_per_atom": -1.236, "structure_is_from": "Alexandria"}], "energy_above_that_mixture_meV_per_atom": 56}, "structure": {"cell": {"a": 8.333, "b": 12.893, "c": 4.634}, "sites": [["La", "2a", 0, 0, 0], ["La", "4g", 0.1332, 0.2951, 0], ["La", "4h", 0.204, 0.5631, 0.5], ["Pd", "2c", 0, 0.5, 0], ["Te", "4h", 0.0856, 0.8244, 0.5]], "relaxed_in": "r²SCAN+rVV10", "before_relaxation": {"source": "a calculated one from the Alexandria database", "space_group": "Pbam", "cell": {"a": 8.386, "b": 12.859, "c": 4.668}, "sites": [["La", "2a", 0, 0, 0], ["La", "4g", 0.1396, 0.2925, 0], ["La", "4h", 0.2006, 0.5641, 0.5], ["Pd", "2c", 0, 0.5, 0], ["Te", "4h", 0.0808, 0.8253, 0.5]]}}, "notes_on_the_results": {"notes": ["Through its 4 Te, La1 shares edges with 10 La, and corners with 12 La (La–Te–La 133 to 136°). Through its 4 Te, La2 shares edges with 8 La, and corners with 16 La (La–Te–La 73 to 145°). Through its 3 Te, La3 shares edges with 5 La, and corners with 14 La (La–Te–La 73 to 136°). That count leaves out Pd.", "The formation energy is relative to double hcp La, fcc Pd (ferromagnetic in r²SCAN+rVV10, unlike the real metal; the moments lower that metal by about 10 meV per Pd atom) and trigonal Te.", "The magnetic order is undecided, since the lowest states are too close to rank with confidence. DFT often gives a metal weak moments that the real one lacks, so this one's may not be real."]}, "run_times": {"relaxation_and_ground_state": ["The learned potential PET-MAD, first guess at the structure, which DFT may not use (16 atoms): 15 s on 4 vCPUs (AMD EPYC).", "r²SCAN+rVV10 single point, 2 runs (16 atoms): 39 s (60 k-points, light settings) and 63 s (24 k-points, spin-polarised) on 4 vCPUs (Intel Xeon).", "r²SCAN+rVV10 single point, 14 runs (spin-polarised): from 32 s (16 atoms, 60 k-points, light settings) to 20 min (64 atoms, 30 k-points, light settings) on 16 vCPUs (Intel Xeon), summing to 46 min.", "r²SCAN+rVV10 relaxation, 4 runs (spin-polarised): from 2.8 min (16 atoms, 72 k-points, 5 steps) to 7.1 min (32 atoms, 48 k-points, 4 steps) on 16 vCPUs (Intel Xeon), summing to 20 min.", "r²SCAN+rVV10 single point with band energies (32 atoms, 96 k-points, bands at 77 k-points, spin-polarised): 6.8 min on 16 vCPUs (Intel Xeon).", "r²SCAN+rVV10 single point with density of states (32 atoms, 24 k-points, 192-point k-mesh for the density of states, spin-polarised): 6.3 min on 16 vCPUs (Intel Xeon).", "r²SCAN+rVV10+SOC single point with density of states (32 atoms, 24 k-points, 192-point k-mesh for the density of states): 14 min on 16 vCPUs (Intel Xeon).", "Together these used 25 vCPU-hours."]}}